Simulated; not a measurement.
{"formula": "CaSc2O4", "space_group": "Fd-3m", "property": "point defect", "of": {"defect": "O vacancy"}, "method": {"name": "DD-RSH-CAM supercell at one k-point, with the atoms held where r²SCAN left them after a search in PBEsol, and corrected for its size", "program": "VASP 6.6.1, with our DFT code for the band gap and the permittivities, and pydefect 0.10.1 for the correction", "known_error": "Seven anion vacancies' levels were 0.2 eV from measured ones on average."}, "notes": ["Charges from +2 to 0 were calculated, in a supercell of 84 atoms whose images lie 11.1 Å apart. There, at one mean-value k-point, away from Γ, VASP relaxed six defect structures with PBEsol, and then, with r²SCAN, the best at each charge that the defect held. A relaxation stops, often at its first step in the second functional, once it is predicted to gain under 4 meV more in the first or 8 meV in the second, and that gain is counted. One that runs out of steps may have up to 50 meV left. The size correction (after Kumagai and Oba) uses a static permittivity of 16.3.", "In our tests on nine oxides of Zn, Cd or main-group metals, DD-RSH-CAM's gap was always wider than the measured one, by 0.7 eV on average. So this gap may be too wide, and levels may lie nearer one edge or both than is given.", "The remaining notes are on the crystal's structure and ground state.", "The gap in r²SCAN is typically 20 to 30% too narrow, by our tests."], "caution": "Some of these results are doubtful; see the notes after them.", "values": {"host_band_gap_eV": 7.39, "stable_charges": [2, 1, 0], "further_charges_may_be_stable": true, "transition_levels": [{"charges": "+2/+1", "above_valence_band_eV": 3.88, "below_conduction_band_eV": 3.51}, {"charges": "+1/0", "above_valence_band_eV": 5.16, "below_conduction_band_eV": 2.23}]}, "structure": {"origin_choice": 2, "cell": {"a": 9.068}, "sites": [["Ca", "8a", 0.125, 0.125, 0.125], ["Sc", "16d", 0.5, 0.5, 0.5], ["O", "32e", 0.2662, 0.2662, 0.2662]], "relaxed_in": "r²SCAN", "starting_structure": "a calculated one from the Open Quantum Materials Database"}, "ground_state": {"method": "r²SCAN", "program": "our DFT code", "energy_above_hull_meV_per_atom": 25, "magnetic_order": "none"}, "notes_on_the_results": {"notes": ["VASP then ran DD-RSH-CAM on three of the defect's structures and on the perfect cell, with the atoms held. Those are the states that were stable in r²SCAN or might become so, and the hybrid hasn't tested any other charge. The valence-band top is the perfect cell's highest level, moved by r²SCAN's step from its k-point to the true top, and the gap of 7.4 eV is DD-RSH-CAM's by our DFT code. DD-RSH-CAM's share of exact exchange falls from 100% at short range to 26% at long range, which is the inverse of the crystal's electronic permittivity, and is half way between at 0.3 Å.", "As the Fermi level rises through the gap, the defect's charge goes from +2 to +1, then 0. (+2/+1) lies 3.88 eV above the valence-band top and 3.51 eV below the conduction-band bottom. (+1/0) lies 5.16 eV above the valence-band top and 2.23 eV below the conduction-band bottom. No negative state was found to be stable in the gap.", "Counting from the valence-band top, the study from r²SCAN's energies, in HSE06's gap of 5.6 eV, has (+2/+1) at 2.95 eV; (+1/0) at 4.15 eV. That puts (+2/+1) 2.63 eV and (+1/0) 1.43 eV below HSE06's conduction-band bottom.", "At a charge of +2, its 3 nearest Sc (at first 2.13 Å away) move about 0.25 Å outwards, and its nearest Ca (at first 2.22 Å away) moves about 0.05 Å outwards. At a charge of +1, with one unpaired electron and 66% of the atoms' spin on three Sc and one Ca, its 3 nearest Sc (at first 2.13 Å away) move about 0.15 Å outwards, and its nearest Ca (at first 2.22 Å away) moves by under 0.05 Å on average. At a charge of 0, its 3 nearest Sc (at first 2.13 Å away) move about 0.05 Å outwards, and its nearest Ca (at first 2.22 Å away) moves about 0.05 Å inwards.", "No run was made at a negative charge, since the search stops where PBEsol shows no level of the defect's own for more electrons, so such a state isn't ruled out.", "The remaining notes are on the crystal's structure and ground state.", "The crystal lies 25 meV per atom above another structure of this formula, a measured one (COD 1528585) in space group Pnma."]}, "run_times": {"this_property": ["Our DFT code, r²SCAN DFPT permittivity and Born charges with their ground state (14 atoms, 4×4×4 k-mesh, further k-points of its own for the field's response): 19 s on 4 vCPUs (AMD EPYC).", "Our DFT code, RPA@r²SCAN dielectric matrix at one q-point with its ground state (14 atoms, 4 k-points, 778 empty bands, 150 eV screening cutoff): 15 s on 16 vCPUs (Intel Xeon).", "Our DFT code, DD-RSH-CAM single point (14 atoms, 3×3×3 k-mesh): 20 s on 16 vCPUs (Intel Xeon).", "Our DFT code, DD-RSH-CAM's screened stand-in single point with band energies (14 atoms, 3×3×3 k-mesh, bands at 1 k-point): 22 s on 16 vCPUs (Intel Xeon).", "Our DFT code, r²SCAN single point (14 atoms, 4×4×4 k-mesh): 6 s on 4 vCPUs (Intel Xeon).", "Our DFT code, HSE06 single point with band energies (14 atoms, 3×3×3 k-mesh, bands at 1 k-point): 11 s on 16 vCPUs (Intel Xeon).", "Our DFT code, r²SCAN single point with band energies (14 atoms, 5×5×5 k-mesh, bands at 4 k-points): 6 s on 4 vCPUs (Intel Xeon).", "Our DFT code, r²SCAN DFPT Γ-point phonons, permittivity and Born charges with their ground state (14 atoms, 4×4×4 k-mesh, further k-points of its own for the field's response): 21 s on 16 vCPUs (AMD EPYC).", "pydefect, finite-size charge corrections, 8 runs: 2 to 4 s each on 4 vCPUs, summing to 19 s.", "Its runs, timed or not, include those on the perfect crystal, and the semilocal search for the defect's structures."]}}